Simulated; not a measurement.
{"conductor": "MoP (WC type)", "space_group": "P-6m2 (187)", "shape": "a free-standing wire along [0001]", "atoms_in_the_bare_cut's_repeat": "Mo12P12", "nominal_diameter_nm_at_r²SCAN's_lattice": 1.18, "series": ["The wires of MoP (WC type) along [0001]", "Conductors' bare wires of about 1.25 nm in diameter"], "about": "The ballistic conductance counts the channels that are open along the current, with the atoms at rest. It's the most that this perfect periodic structure could pass, with ideal contacts, and isn't a resistivity: a real line conducts far less once it's longer than a mean free path, and roughness can scatter its surface's states most.", "method": "Plane-wave PAW DFT in VASP, in r²SCAN, PBEsol, RPBE and PBEsol+SOC, at 450 eV, with the datasets P and Mo_pv, about 11 Å of vacuum and no dipole correction. The structure is r²SCAN's, and in PBEsol and RPBE it's scaled evenly to that method's own bulk volume, without being relaxed again. PBEsol+SOC adds spin–orbit coupling to PBEsol's converged potential, without further self-consistency. The self-consistent run, which gives the work function, has a Gaussian smearing of 0.06 eV, and k-points that span 60 Å or more. In its fixed potential we took the bands and their slopes at 60 k-points in r²SCAN, on a mesh that is 3 times as fine near the Fermi level. Our own script then continued each level linearly across its cell of that mesh, found the chemical potential at 300 K, and averaged the number of open channels over the electrons' energies. The bulk's values are calculated likewise, along the same direction. The nominal diameter and cross-section are those of a cylinder that holds the conductor's atoms at the bulk's mean volume for an atom. The excess energy is at 0 K, over as much of the bulk crystal as its atoms make. 1 fΩ m² is 10⁻¹⁵ Ω m², and one quantum is 77.5 µS.", "structure_found_by": "Of the round cuts of about this diameter through the crystal, we took the one that breaks the fewest bonds for its girth and keeps near the formula, by a count of bonds and not by DFT. It keeps r²SCAN's bulk lattice along its axis, in the shortest repeat. PBEsol relaxed all its atoms, both as cut and from a shaken start with no symmetry. The shaken one ended no lower, to within 8 meV, so r²SCAN then relaxed the other. Longer repeats and other packings weren't searched, so it needn't be the lowest form, and a real wire might reconstruct or break up. r²SCAN's relaxation has 0.1 eV of smearing, and k-points that span 40 Å or more. With those it also tried a start with parallel moments and one with mixed signs. No moment of 0.1 μB stayed that lowers the cell by 3 meV. r²SCAN's final run at that structure had no spin and a conductance along [0001] of 0.661 per fΩ m². Another start ended in a different state, 3.1 meV higher, with a largest moment of 0.37 μB. We then relaxed the wire once more from that start, with k-points that span 150 Å and the final run's smearing, and with each stage taking the last one's density. On those k-points it ended 13 meV below the earlier structure, which wasn't relaxed again, and on the final run's it lay 10 meV below the first state. The results are all at this last structure, where the other methods start from its moments, and take a start from larger ones only if it ends over 3 meV lower. Another magnetic order may be lower still.", "tests": "Our sums gave free electrons' exact conductance within 1% in one, two and three dimensions, but they can miscount at a node or a small gap, usually upwards, unless the mesh there is very fine. Several metals' bulk conductances are within about 1% of those that a second code, our DFT code, gave by another method, and CoSi's and CuAl2's within 3%. A finer mesh moved most tested bulks' by at most about 1%. In six wires, of Cu, Ru, Mo, NiAl, CoSi and NbAs, a cutoff of 600 eV, 5 Å more vacuum or denser k-points in the self-consistent run moved r²SCAN's conductance by at most 1.3%, its excess energy by 0.2% and its work function by 0.09 eV (2%). Two other settings matter more. ", "lab_check": "The conductance hasn't been checked against measurements. The work functions missed our check, on 24 clean faces of ten elements, in films of 1.5 nm or more, against Derry, Kern and Worth's recommended values (as arXiv:1902.07811 quotes them). On average r²SCAN's were 0.28 eV (5.9%) off, PBEsol's 0.20 eV (4.2%) and RPBE's 0.41 eV (8.7%), mostly too low, where our mark was 5%. Their changes between faces were 38 to 43% off, against a mark of 35%, though about 89% had the right sign.", "doubts": ["Some of these results are doubtful; see the notes after them."], "results": {"r²SCAN": {"ballistic_conductance_along": {"[0001]": {"in_quanta_of_2e2_over_h": 8.63, "per_area_of_the_cross_section_per_fOhm_m2": 0.614, "the_bulk's_per_fOhm_m2": 0.734, "over_the_bulk's": 0.836, "quanta_with_the_chemical_potential_shifted_by_eV": {"-0.2": 8.86, "-0.1": 7.29, "+0.1": 9.64, "+0.2": 8.29}, "percent_in_the_up_spin": 50, "conductivity_over_the_bulk's_if_all_states_had_one_lifetime": 0.447}}, "density_of_states_at_the_chemical_potential_per_eV_and_atom_of_the_conductor": 0.574, "the_bulk's_density_of_states": 0.369, "work_function_eV": 4.48, "excess_energy_eV_per_atom": 0.728, "excess_energy_per_nominal_surface_J_m2": 2.38, "moments_in_the_atoms'_spheres_muB": {"least": -0.72, "most": 0.72, "sum": 0.0}}, "PBEsol": {"lengths_scaled_by": 0.993, "ballistic_conductance_along": {"[0001]": {"in_quanta_of_2e2_over_h": 10.7, "per_area_of_the_cross_section_per_fOhm_m2": 0.774, "the_bulk's_per_fOhm_m2": 0.758, "over_the_bulk's": 1.02, "quanta_with_the_chemical_potential_shifted_by_eV": {"-0.2": 12.8, "-0.1": 10.5, "+0.1": 8.99, "+0.2": 11.1}, "conductivity_over_the_bulk's_if_all_states_had_one_lifetime": 0.589}}, "density_of_states_at_the_chemical_potential_per_eV_and_atom_of_the_conductor": 0.784, "the_bulk's_density_of_states": 0.384, "work_function_eV": 4.72, "excess_energy_eV_per_atom": 0.767, "excess_energy_per_nominal_surface_J_m2": 2.54, "moments_in_the_atoms'_spheres_muB": "none"}, "RPBE": {"lengths_scaled_by": 1.0061, "ballistic_conductance_along": {"[0001]": {"in_quanta_of_2e2_over_h": 10.4, "per_area_of_the_cross_section_per_fOhm_m2": 0.735, "the_bulk's_per_fOhm_m2": 0.737, "over_the_bulk's": 0.998, "quanta_with_the_chemical_potential_shifted_by_eV": {"-0.2": 10.7, "-0.1": 10.0, "+0.1": 9.17, "+0.2": 9.83}, "percent_in_the_up_spin": 50, "conductivity_over_the_bulk's_if_all_states_had_one_lifetime": 0.556}}, "density_of_states_at_the_chemical_potential_per_eV_and_atom_of_the_conductor": 0.879, "the_bulk's_density_of_states": 0.408, "work_function_eV": 4.4, "excess_energy_eV_per_atom": 0.625, "excess_energy_per_nominal_surface_J_m2": 2.02, "moments_in_the_atoms'_spheres_muB": {"least": -0.26, "most": 0.26, "sum": 0.0}}, "PBEsol+SOC": {"lengths_scaled_by": 0.993, "ballistic_conductance_along": {"[0001]": {"in_quanta_of_2e2_over_h": 10.4, "per_area_of_the_cross_section_per_fOhm_m2": 0.752, "the_bulk's_per_fOhm_m2": 0.757, "over_the_bulk's": 0.993, "quanta_with_the_chemical_potential_shifted_by_eV": {"-0.2": 12.1, "-0.1": 9.97, "+0.1": 8.89, "+0.2": 9.79}, "conductivity_over_the_bulk's_if_all_states_had_one_lifetime": 0.559}}, "density_of_states_at_the_chemical_potential_per_eV_and_atom_of_the_conductor": 0.781, "the_bulk's_density_of_states": 0.385}}, "agreement_on_the_conductance_per_area": {"[0001]": {"range_across_methods_as_percent_of_their_mean": 22, "it_is": "within 3% of the bulk's in at least one method"}}, "inside_the_wire": {"about": "In r²SCAN. The shares of the conductance along [0001] weigh each state by its projections on the atoms' spheres, which favour d orbitals.", "a_bond_joins_atoms_of_the_ideal_cut_within_A": 2.94, "percent_of_the_bulk's_bonds_lost": 17, "mean_change_in_a_bond's_length_percent": -1.1, "widest_distance_across_between_nuclei_A": 9.8, "percent_of_atoms_that_lost_a_bond": 50, "percent_of_the_conductance_on_those": 64}, "structure_in_r²SCAN": {"repeat_A": [[3.1801, 0.0, 0.0]], "currents'_directions": {"[0001]": [1.0, 0.0, 0.0]}, "atoms_A": [["Mo", 0.0, 5.227, 7.117], ["P", 1.59, 3.639, 8.123], ["Mo", 0.0, 3.574, 10.003], ["P", 1.59, 6.811, 8.134], ["P", 1.59, 5.234, 10.887], ["Mo", 0.0, 6.9, 10.014], ["P", 1.59, 5.236, 5.243], ["Mo", 0.0, 2.035, 7.214], ["P", 1.59, 1.961, 10.934], ["Mo", 0.0, 8.409, 7.212], ["Mo", 0.0, 3.615, 4.624], ["P", 1.59, 1.948, 5.302], ["Mo", 0.0, 6.828, 4.588], ["Mo", 0.0, 5.22, 12.731], ["P", 1.59, 0.366, 8.132], ["P", 1.59, 8.527, 10.944], ["P", 1.59, 8.47, 5.309], ["Mo", 0.0, 0.587, 9.914], ["Mo", 0.0, 2.157, 12.634], ["P", 1.59, 10.087, 8.11], ["P", 1.59, 3.591, 13.717], ["Mo", 0.0, 9.891, 9.893], ["P", 1.59, 6.833, 13.762], ["Mo", 0.0, 8.253, 12.657]], "their_moments_muB": [-0.09, 0.0, 0.0, 0.0, 0.0, 0.09, -0.02, -0.02, 0.0, 0.0, 0.72, 0.04, 0.35, 0.02, -0.01, 0.02, 0.02, 0.1, -0.1, -0.02, 0.01, -0.35, -0.04, -0.72]}, "notes_on_the_results": {"doubts": ["It has moments in r²SCAN, unlike the bulk in these runs. r²SCAN tends to overestimate a metal's moments, so they may be too large or spurious.", "The methods differ by over half on the largest moment, which is part of their spread.", "In r²SCAN two starts ended in different states of the spins, and this is the lowest that we found."]}, "run_times": ["r²SCAN relaxation of a bulk crystal, in VASP, 2 runs (2 atoms): 23 to 80 s each on 16 vCPUs (AMD EPYC).", "r²SCAN bands of a bulk crystal, in VASP (2 atoms): 307 s on 16 vCPUs (AMD EPYC).", "PBEsol relaxation of a bulk crystal, in VASP, 2 runs (2 atoms): 12 to 25 s each on 16 vCPUs (AMD EPYC).", "PBEsol bands of a bulk crystal, in VASP (2 atoms): 85 s on 16 vCPUs (Intel Xeon).", "RPBE relaxation of a bulk crystal, in VASP, 2 runs (2 atoms): 9 to 28 s each on 16 vCPUs (AMD EPYC).", "RPBE bands of a bulk crystal, in VASP (2 atoms): 112 s on 16 vCPUs (AMD EPYC).", "PBEsol bands with spin–orbit coupling of a bulk crystal, in VASP (2 atoms): 344 s on 16 vCPUs (AMD EPYC).", "PBEsol relaxation of a wire, in VASP, 2 runs (24 atoms): 304 to 427 s each on 32 vCPUs (AMD EPYC, Intel Xeon).", "r²SCAN relaxation of a wire, in VASP (24 atoms): 584 s on 32 vCPUs (AMD EPYC).", "r²SCAN single point of a wire, in VASP, 5 runs (24 atoms): 706 to 2,627 s each on 32 vCPUs (AMD EPYC).", "r²SCAN bands of a wire, in VASP (24 atoms): 2,760 s on 32 vCPUs (AMD EPYC).", "r²SCAN single point of a bulk crystal, in VASP (2 atoms): 42 s on 16 vCPUs (AMD EPYC).", "PBEsol bands of a wire, in VASP, 2 runs (24 atoms): 834 to 1,990 s each on 32 vCPUs (AMD EPYC, Intel Xeon).", "PBEsol single point of a bulk crystal, in VASP (2 atoms): 14 s on 16 vCPUs (AMD EPYC).", "RPBE bands of a wire, in VASP, 2 runs (24 atoms): 664 to 2,365 s each on 32 vCPUs (AMD EPYC, Intel Xeon).", "RPBE single point of a bulk crystal, in VASP (2 atoms): 13 s on 16 vCPUs (AMD EPYC).", "PBEsol bands with spin–orbit coupling of a wire, in VASP, 2 runs (24 atoms): 2,486 to 3,893 s each on 32 vCPUs (AMD EPYC).", "r²SCAN relaxation and then bands of a wire, in VASP, 2 runs (24 atoms): 8,395 to 8,848 s each on 32 vCPUs (AMD EPYC, Intel Xeon).", "PBEsol single point of a wire, in VASP (24 atoms): 549 s on 32 vCPUs (AMD EPYC).", "RPBE single point of a wire, in VASP (24 atoms): 326 s on 32 vCPUs (Intel Xeon)."]}